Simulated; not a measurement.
{"formula": "RbCuO2", "space_group": "Cmcm", "property": "orbital make-up of the electronic states", "method": {"name": "r²SCAN, with Löwdin's projections of the states", "program": "our DFT code", "known_error": "In our tests on 61 crystals, our DFT code and VASP agreed within 0.05 eV on a centre and 1 point on a share nine times in ten, but another choice of orbitals often changes a share by 10 to 60% of itself, and typically moves a centre by 0.1 eV, or by 0.3 for an early metal's d and 0.7 for a metal's p."}, "notes": ["Our DFT code projects the states on free atoms' orbitals, made orthogonal by Löwdin's method, and our own script averages over energy, so counts and shares are approximate.", "A shell's centre is the mean energy of the middle 80% of its filled states, over all its element's atoms, and its marks are the means around their 10% and 90% points. Its count includes its share of the bonds, so a formally empty shell has one too.", "What a shell has below the lowest energy that is counted, as in the 2s bands of N, O and F, is left out, so its count can be short.", "Energies are from the valence-band top, and states are counted down to −12 eV, or −17 for Rb 4p. A shell may have gaps between its marks, so its centre is a mean and needn't be a level. Weight in a distant band can pull a mark far out, and the centre too.", "The shares of the highest filled and the lowest empty state are means over any states that are degenerate with them. Those within 0.3 eV can differ, since a flatter band nearby can outweigh that state.", "The rest of the states lies in shells that aren't named, such as most elements' outer s, or in no orbital, as between the atoms. Most metals' empty p shells aren't projected on, so their neighbours' counts and shares take in part of that weight.", "These states are calculated without spin–orbit coupling, which would split Rb 4p.", "The remaining notes are on the crystal's structure and ground state.", "In our tests on oxides and fluorides of Cu or Ag that is beyond divalent, the gap in r²SCAN was typically 45 to 65% narrower than HSE06's, which may itself be too wide."], "values": {"filled_shells": {"Rb 4p": {"electrons_per_atom": 6.0, "centre_eV": -9.78, "lower_mark_eV": -10.0, "upper_mark_eV": -9.6}, "Cu 3d": {"electrons_per_atom": 9.0, "centre_eV": -3.1, "lower_mark_eV": -5.3, "upper_mark_eV": -1.1}, "O 2p": {"electrons_per_atom": 5.1, "centre_eV": -2.51, "lower_mark_eV": -5.2, "upper_mark_eV": -0.5}}, "shares_within_0.3_eV_of_the_valence_band_top_percent": {"O 2p": 66, "Cu 3d": 31, "the rest": 4}, "shares_within_0.3_eV_of_the_conduction_band_bottom_percent": {"O 2p": 54, "Cu 3d": 39, "the rest": 7}, "shares_of_the_highest_filled_state_percent": {"O 2p": 67, "Cu 3d": 30, "the rest": 3}, "shares_of_the_lowest_empty_state_percent": {"O 2p": 49, "Cu 3d": 40, "the rest": 11}}, "structure": {"cell": {"a": 4.84, "b": 11.878, "c": 5.407}, "sites": [["Rb", "4c", 0, 0.1915, 0.25], ["Cu", "4c", 0, 0.498, 0.25], ["O", "8f", 0, 0.3976, -0.0038]], "relaxed_in": "r²SCAN", "starting_structure": "a measured one from the Crystallography Open Database"}, "ground_state": {"method": "r²SCAN", "program": "our DFT code", "energy_above_hull_meV_per_atom": 0, "magnetic_order": "none"}, "notes_on_the_results": {"notes": ["The highest energy at which Rb 4p holds most of the states is −9.51 eV, and the next band begins 3.60 eV above that."]}, "run_times": {"this_property": ["Our DFT code, r²SCAN single point with density of states (8 atoms, 180 k-points, 1,690-point k-mesh for the density of states): 10 s on 16 vCPUs (AMD EPYC)."]}}